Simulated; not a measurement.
{"formula": "Mg(OH)2", "space_group": "P-3m1", "property": "the cohesive energy", "method": {"name": "diffusion Monte Carlo on cohesion, starting from the crystal as relaxed in r²SCAN+rVV10", "program": "QMCPACK 4.4.0; Quantum ESPRESSO 7.5", "as_run": ["QMCPACK calculated the energy by diffusion Monte Carlo, with the nodes of LDA's orbitals, for the structure that r²SCAN+rVV10 relaxed, and moved no atom."], "by_quantity": ["cohesive energy: diffusion Monte Carlo"], "in_general": "Fixed-node diffusion Monte Carlo on LDA's orbitals with ccECP pseudopotentials, extrapolated from two supercells and two time steps, without vibrations or spin–orbit coupling. In our tests this set-up missed twelve simple crystals' measurements without zero-point energy (Goldzak et al., 2022) by 0.05 eV per atom on average and 0.12 at most. r²SCAN's average was 0.06. This set-up missed some compounds of Ti or later groups' metals by up to 0.8. Quantum ESPRESSO gives the crystal's orbitals and size corrections, and QMCPACK its energy. The free atoms are QMCPACK's on PySCF's orbitals, or PySCF's alone for H, Li, Be, Na and Mg. Our own scripts extrapolate the energies.", "caveats": ["The error is that of the walks' statistics and of the extrapolation from two supercells to an endless crystal, with an allowance for the fixed nodes and the pseudopotentials. That allowance, 0.06 eV per atom, mostly cancels between two forms of one formula. But a run scatters by about 0.02, or about its statistical error where that is larger, and such scatter doesn't cancel."]}, "notes": ["QMCPACK calculated the energy by diffusion Monte Carlo, with the nodes of LDA's orbitals, for the structure that r²SCAN+rVV10 relaxed, and moved no atom.", "The error is that of the walks' statistics and of the extrapolation from two supercells to an endless crystal, with an allowance for the fixed nodes and the pseudopotentials. That allowance, 0.06 eV per atom, mostly cancels between two forms of one formula. But a run scatters by about 0.02, or about its statistical error where that is larger, and such scatter doesn't cancel. The statistical error is a chosen aim, which longer walks would lower."], "values": {"cohesive_energy_by_diffusion_Monte_Carlo_in_eV_per_atom": 4.27, "correction_by_diffusion_Monte_Carlo_to_the_cohesive_energy_in_eV_per_atom": -0.08}, "structure": {"cell": {"a": 3.134, "c": 4.612}, "sites": [["Mg", "1a", 0, 0, 0], ["O", "2d", "1/3", "2/3", 0.2249], ["H", "2d", "1/3", "2/3", 0.4333]], "relaxed_in": "r²SCAN+rVV10", "starting_structure": "a measured one from the Crystallography Open Database"}, "notes_on_the_results": {"notes": ["Cohesive energy by diffusion Monte Carlo: 4.27 ± 0.07 eV per atom, from free atoms with the same pseudopotentials, without zero-point motion.", "r²SCAN+rVV10 itself gives 4.35 eV per atom, so the correction by diffusion Monte Carlo is −0.08 ± 0.07.", "The walks were in supercells of 20 and 80 atoms at a time step of 0.025 Ha⁻¹, and in the smaller at 0.05 too. Their cohesive energies were first corrected in LDA, by −0.001 and −0.001 eV per atom for their k-points, and by −0.324 and −0.081 for their size, after Kwee, Zhang and Krakauer (2008). The extrapolation to an endless crystal then changes the larger's by +0.022, and that to no time step by −0.029. The walks' statistics alone give an error of 0.015."], "on_the_method": {"uncertainty_of_the_calculation": {"cohesive energy": "0.07 eV per atom"}}}, "run_times": {"this_calculation": ["Quantum ESPRESSO, LDA ground states without and with the KZK finite-size correction (5 atoms, 256 k-points, 420 Ry cutoff): 29 s on 16 vCPUs (AMD EPYC)."]}}